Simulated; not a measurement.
{"formula": "ScRu2Al", "space_group": "P4/mmm", "property": "surface energy and work function", "of": {"face": "(1 1 1)", "termination": "ScRu2Al, with ScRu2Al at 2.19 Å beneath it as cut"}, "method": {"name": "r²SCAN on a slab", "program": "dft", "known_error": "In our r²SCAN tests, work functions were 0.2 eV too low on average and up to 0.7 (37 faces of 16 crystals), and five elements' mean surface energies within 21% of measurement; compounds' are untested."}, "notes": ["The surface stress is rough: in our test on one face of a metal, it went from 0.8 to 1.9 N/m with the mesh and the thickness.", "The cut breaks 14.9 Ru–Al (2.68 Å), 14.9 Ru–Ru (3.07 to 3.14 Å), 14.9 Sc–Ru (2.68 Å), 7.4 Sc–Al (3.07 Å), 3.7 Al–Al (3.14 Å) and 3.7 Sc–Sc (3.14 Å) bonds per nm², for the two new faces together.", "The slab is bare and stoichiometric. A learned potential (PET-OMat) chose its cut and starting positions, from which r²SCAN relaxed it. A reconstruction may have been missed, and no other thickness was tried."], "caution": "The crystal's structure or ground state is in some doubt; see the notes after the results.", "values": {"surface_energy_J_per_m2": 2.12, "work_function_eV": 4.34, "tensile_surface_stress_averaged_over_directions_N_per_m": 2.5, "outer_atoms_move_out_from_slab_middle_A": {"Ru": -0.12, "Sc": 0.15, "Al": 0.0}}, "structure": {"cell": {"a": 4.336, "c": 3.136}, "sites": [["Sc", "1a", 0, 0, 0], ["Ru", "2e", 0, 0.5, 0.5], ["Al", "1c", 0.5, 0.5, 0]], "relaxed_in": "r²SCAN", "starting_structure": "a calculated one from the Alexandria database", "slab": {"atoms": 28, "thickness_A": 15.3, "surface_cell": {"a": 5.35, "b": 5.35, "gamma": 69.9}}}, "ground_state": {"method": "r²SCAN", "program": "dft", "energy_above_hull_meV_per_atom": 8, "magnetic_order": "none"}, "notes_on_the_results": {"notes": ["The remaining notes are on the crystal's structure and ground state.", "Learned potentials relaxed some other structures of this formula and put them higher, and DFT didn't calculate them, so one may still be lower."]}, "run_times": {"this_property": ["The learned potential PET-OMat, first guess at the structure, which DFT may not use (4 atoms): 11 s on 4 vCPUs (Intel Xeon).", "The learned potential PET-OMat, screening and relaxations of candidate slabs, 3 runs (at most 112 atoms): from 29 s (1 face) to 1.7 min (13 faces) on 16 vCPUs (AMD EPYC), summing to 2.7 min.", "r²SCAN relaxation in a fixed cell, 4 runs (cell with vacuum): from 44 s (28 atoms, 49 k-points, 5 steps) to 97 s (20 atoms, 81 k-points, 6 steps) on 16 vCPUs, summing to 4.0 min.", "r²SCAN single point, 5 runs: from 17 s (8 atoms, 1,911 k-points) to 77 s (28 atoms, 121 k-points, cell with vacuum) on 16 vCPUs, summing to 3.9 min.", "r²SCAN single point, 3 runs (4 atoms): from 13 s (3,549 k-points) to 35 s (3,630 k-points) on 4 vCPUs (Intel Xeon), summing to 69 s.", "Together these used 2.9 vCPU-hours.", "These runs were for 4 cuts of its faces together."]}}